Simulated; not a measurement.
{"formula": "Sc3Cu4Ga2", "space_group": "C2/m", "property": "Bader charges", "method": {"name": "r²SCAN, with Bader's analysis of the density", "program": "our DFT code", "known_error": "In our tests on over 100 crystals, our DFT code's and VASP's mean charges of an element differed by 0.01 e in the median, and by about 0.3 e at most, in perchlorates, where our DFT code's match a calculation with all the electrons."}, "notes": ["Sites are numbered by element in the order of the structure's list, and are given only where an element's atoms differ by 0.05 e or more.", "A Bader charge is not an oxidation state: in a salt it's usually smaller, and in an alloy it also counts how the atoms share the space.", "Our own script averages the atoms' charges, and gives any maximum of the density on a bond between two like atoms of a non-metal or metalloid to those atoms.", "Electrons between the atoms, as in an electride, count as an atom's unless the density has a maximum there."], "values": {"mean_charges_e": {"Sc": 1.57, "Cu": -0.84, "Ga": -0.68}, "charges_of_unlike_sites_e": {"Cu1": -0.8, "Cu2": -0.88}, "mean_basin_volumes_Å3": {"Sc": 11.3, "Cu": 17.9, "Ga": 19.5}}, "structure": {"cell": {"a": 9.718, "b": 4.2, "c": 7.915, "beta": 116.52}, "sites": [["Sc", "2a", 0, 0, 0], ["Sc", "4i", 0.3464, 0, 0.3167], ["Cu", "4i", 0.0742, 0, 0.4072], ["Cu", "4i", 0.2732, 0, 0.9382], ["Ga", "4i", 0.3635, 0, 0.6975]], "relaxed_in": "r²SCAN", "starting_structure": "a calculated one from the Alexandria database"}, "ground_state": {"method": "r²SCAN", "program": "our DFT code", "energy_above_hull_meV_per_atom": 32, "magnetic_order": "none"}, "run_times": {"this_property": ["Our DFT code, r²SCAN single point with Bader charges (9 atoms, 720 k-points): 20 s on 16 vCPUs (AMD EPYC)."]}}